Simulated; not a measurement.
{"formula": "TlBi2Cl7", "space_group": "P-1", "property": "surface energy and band edges", "of": {"face": "(1 0 -1)", "termination": "Cl, with Cl at 0.34 Å and 3 Cl at 0.52 Å beneath it as cut"}, "method": {"name": "r²SCAN+rVV10 on a slab, with HSE06 for the band edges that are marked so", "program": "dft", "known_error": "In our tests on ten faces, ionisation energies were on average 0.4 eV off in HSE06 and 0.8 in r²SCAN, and up to 1.1 and 1.7 too low (MgO), and seven faces' affinities 0.3 and 0.4 eV off on average, and up to 0.9 and 1.2; the surface energy is untested."}, "notes": ["The band edges are the crystal's own, and leave out the face's states in the gap.", "The cut breaks 3.4 Tl–Cl (3.26 to 3.63 Å) and 1.7 Bi–Cl (2.90 Å) bonds per nm², besides 1.7 Bi–Cl (3.10 Å) and 1.7 Tl–Cl (3.89 Å) contacts, for the two new faces together.", "The slab is bare and stoichiometric. A learned potential (PET-OMat) chose its cut and starting positions, from which r²SCAN+rVV10 relaxed it, with its middle held. A reconstruction may have been missed.", "The remaining notes are on the crystal's structure and ground state.", "Without spin–orbit coupling, the gap in r²SCAN+rVV10 of a compound of Pb, Bi or Po can be far wider than the real one, as it is in PbTe and Bi₂Te₃.", "With spin–orbit coupling a gap in r²SCAN+rVV10 is usually too narrow, so it needn't be nearer the real one than the gap without."], "structure": {"cell": {"a": 6.844, "b": 8.696, "c": 10.667, "alpha": 75.38, "beta": 72.25, "gamma": 73.34}, "sites": [["Tl", "2i", 0.0748, 0.165, 0.128], ["Bi", "2i", 0.318, 0.6292, 0.1637], ["Bi", "2i", 0.4215, 0.2538, 0.53], ["Cl", "2i", 0.0874, 0.2463, 0.8026], ["Cl", "2i", 0.1738, 0.3479, 0.3612], ["Cl", "2i", 0.2556, 0.4893, 0.9865], ["Cl", "2i", 0.2775, 0.8497, 0.326], ["Cl", "2i", 0.3027, 0.9467, 0.6231], ["Cl", "2i", 0.3595, 0.8708, 0.969], ["Cl", "2i", 0.3527, 0.5462, 0.6485]], "relaxed_in": "r²SCAN+rVV10", "starting_structure": "a calculated one from the Materials Project", "slab": {"atoms": 100, "thickness_A": 24.2, "surface_cell": {"a": 8.7, "b": 14.14, "gamma": 106.6}}}, "values": {"surface_energy_J_per_m2": 0.18, "ionisation_energy_eV": 7.49, "electron_affinity_eV": 3.91, "ionisation_energy_hse06_eV": 7.86, "electron_affinity_hse06_eV": 3.75, "gap_at_face_eV": 3.43, "empty_surface_states_below_conduction_bottom_eV": 0.15, "tensile_surface_stress_averaged_over_directions_N_per_m": 0.2, "outer_atoms_move_out_from_slab_middle_A": {"Cl": -0.01}}, "ground_state": {"method": "r²SCAN+rVV10", "program": "dft", "energy_above_hull_meV_per_atom": 0, "magnetic_order": "none"}, "notes_on_the_results": {"notes": ["The values leave out spin–orbit coupling, which takes the crystal's gap from 3.58 to 2.81 eV, and can move both band edges."]}, "run_times": {"this_property": ["The learned potential PET-OMat, first guess at the structure, which DFT may not use (20 atoms): 11 s on 4 vCPUs (Intel Xeon).", "The learned potential PET-OMat, screening and relaxations of candidate slabs, 3 runs (at most 128 atoms): from 79 s (1 face) to 5.6 min (13 faces) on 16 vCPUs (Intel Xeon), summing to 8.4 min.", "r²SCAN+rVV10 relaxation in a fixed cell, 9 runs (cell with vacuum): from 20 s (40 atoms, 6 k-points, 9 steps) to 1.9 min (60 atoms, 4 k-points, 10 steps) on 16 vCPUs, summing to 8.5 min.", "r²SCAN+rVV10 single point, 16 runs: from 4 s (20 atoms, 30 k-points) to 73 s (100 atoms, 6 k-points, cell with vacuum) on 16 vCPUs, summing to 5.6 min.", "r²SCAN+rVV10 single point with band energies, 5 runs: from 8 s (20 atoms, 18 k-points, bands at 1 k-point) to 2.4 min (100 atoms, 6 k-points, bands at 17 k-points, cell with vacuum) on 16 vCPUs, summing to 5.4 min.", "r²SCAN+rVV10 single point with band energies (20 atoms, 12 k-points, bands at 1 k-point): 9 s on 4 vCPUs (Intel Xeon).", "HSE06 single point with band energies (20 atoms, 12 k-points, bands at 2 k-points): 34 s on 16 vCPUs (Intel Xeon).", "HSE06 single point, 4 runs (cell with vacuum): from 36 s to 1.9 min (both of those: 40 atoms, 4 k-points) on 16 vCPUs, summing to 4.5 min.", "Together these used 8.8 vCPU-hours.", "These runs were for 5 cuts of its faces together."]}}